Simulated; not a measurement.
{"formula": "Ba2CuGe2Si", "space_group": "Fmmm", "property": "relaxed structure and formation energy", "method": {"name": "r²SCAN", "program": "dft", "known_error": "On alloys and other crystals with few anions or none in our tests, it missed measured formation enthalpies by 0.05 eV per atom and volumes by 1.5% on average. Its competing phases and elements may have used any of our builds. Put on one zero, their energies agreed within 0.13 meV per atom in nine of ten, but about one magnetic run in fifty ended in another state."}, "notes": ["A learned potential took the relaxation's first steps, and DFT finished it. No distortion of lower symmetry was looked for, except any that an order of spins or orbitals brings, so the crystal may be unstable against one.", "The hull is built from a list of measured and predicted phases of these elements, in the same method. Most of those were relaxed by a learned potential and then loosely by DFT, which in a few left the potential's cell as it was.", "In our tests the cohesive energies of 22 transition metals missed by 0.4 eV per atom on average, and a compound carries its elements' errors in proportion.", "The states at the Fermi level are averaged over about 0.1 eV.", "A label such as Ba1 counts that element's sites, in the structure's order.", "The formation energy is relative to bcc Ba, fcc Cu, diamond Ge and diamond Si.", "Our list of phases has no other structure of this formula, so none was compared."], "values": {"formation_energy_eV_per_atom": -0.564, "energy_above_hull_meV_per_atom": 3, "cohesive_energy_eV_per_atom": 3.96, "band_gap_eV": 0.0, "states_at_fermi_level_per_eV_per_atom": 0.15, "unenhanced_sommerfeld_coefficient_mJ_per_K2_per_mol_of_atoms": 0.36, "density_g_per_cm3": 5.4, "volume_Å3_per_atom": 26.2, "magnetic_order": "none", "dimensions_of_bonding": 3, "is_polar": false, "nearest_neighbours_Å": {"Cu–Si": 2.37, "Cu–Ge": 2.45, "Ba–Cu": 3.48, "Ba–Si": 3.48}, "neighbours": {"Ba1": "4 Cu at 3.48 Å, 4 Ge at 3.49 Å, 4 Si at 3.50 Å and 6 Ba (2 at 4.25 and 4 at 4.26 Å)", "Ba2": "2 Si at 3.48 Å, 8 Ge (4 at 3.50 and 4 at 3.55 Å), 2 Cu at 3.61 Å and 6 Ba (2 at 4.25 and 4 at 4.26 Å)", "Cu": "1 Si at 2.37 Å, 2 Ge at 2.45 Å and 6 Ba (4 at 3.48 and 2 at 3.61 Å)", "Ge": "1 Cu at 2.45 Å, 1 Si at 2.47 Å, 1 Ge at 2.53 Å and 6 Ba (2 at 3.49, 2 at 3.50 and 2 at 3.55 Å)", "Si": "1 Cu at 2.37 Å, 2 Ge at 2.47 Å and 6 Ba (2 at 3.48 and 4 at 3.50 Å)"}, "lowest_mixture_of_other_formulas": [{"formula": "Ba2CuGe3", "space_group": "Fmmm", "share_of_atoms": 0.667, "formation_energy_eV_per_atom": -0.602, "structure_is_from": "OQMD"}, {"formula": "Ba2CuSi3", "space_group": "Fddd", "share_of_atoms": 0.333, "formation_energy_eV_per_atom": -0.499, "structure_is_by_analogy": true}], "energy_above_that_mixture_meV_per_atom": 3}, "structure": {"cell": {"a": 8.505, "b": 10.029, "c": 14.743}, "sites": [["Ba", "8f", 0.25, 0.25, 0.25], ["Ba", "8h", 0, 0.2442, 0], ["Cu", "8i", 0, 0, 0.3282], ["Ge", "16n", 0.2466, 0, 0.4142], ["Si", "8i", 0, 0, 0.1677]], "relaxed_in": "r²SCAN", "before_relaxation": {"source": "a calculated one from the Open Quantum Materials Database", "space_group": "Fmmm", "cell": {"a": 8.573, "b": 9.988, "c": 14.824}, "sites": [["Ba", "8f", 0.25, 0.25, 0.25], ["Ba", "8h", 0, 0.2441, 0], ["Cu", "8i", 0, 0, 0.3303], ["Ge", "16n", 0.2479, 0, 0.4141], ["Si", "8i", 0, 0, 0.1685]]}}, "notes_on_the_results": {"notes": ["No moments survive from a start with parallel spins.", "It has no gap, as the valence and conduction bands overlap, by at least 0.41 eV."]}, "run_times": {"relaxation_and_ground_state": ["The learned potential PET-MAD, first guess at the structure, which DFT may not use (12 atoms): 15 s on 4 vCPUs (AMD EPYC).", "r²SCAN single point, 3 runs (12 atoms): from 16 s (96 k-points, light settings) to 26 s (96 k-points, spin-polarised, light settings) on 4 vCPUs (AMD EPYC), summing to 61 s.", "r²SCAN single point (12 atoms, 288 k-points): 12 s on 16 vCPUs (AMD EPYC).", "r²SCAN relaxation (12 atoms, 147 k-points, 5 steps): 14 s on 16 vCPUs (AMD EPYC).", "r²SCAN single point with band energies, 4 runs (12 atoms, 144 k-points): from 11 s (bands at 45 k-points) to 25 s (bands at 395 k-points) on 16 vCPUs (AMD EPYC), summing to 69 s.", "Together these used 30 vCPU-minutes."]}}